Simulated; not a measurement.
{"formula": "MgGaON", "space_group": "Pca2_1", "property": "dielectric response", "method": {"name": "r²SCAN perturbation theory, at 0 K", "program": "dft", "known_error": "In our tests against measurements, in r²SCAN, electronic permittivities of main-group and closed-shell compounds were typically 4% too high (65 crystals), and static ones under 20 were 4% off (85, mostly measured at room temperature)."}, "notes": ["The indices and the reflectance, at normal incidence, hold well below the gap and above the vibrations, and the polarisability is by Clausius and Mossotti's relation. A single permittivity is a mean over directions, and the single index and the reflectance follow from the mean electronic permittivity. The principal indices are listed lowest first, and the birefringence is their spread.", "Tensors have x along a and y in the plane of a and b, and a Born tensor is that of the atom at its site's listed position, with a row for each direction of the field.", "The listed frequencies are harmonic, at Γ and transverse, with each degenerate set given once. Stability away from Γ wasn't calculated.", "The static permittivity is for a cell that keeps its shape, so it leaves out any part from a piezoelectric strain.", "The remaining notes are on the crystal's structure and ground state.", "The gap in r²SCAN is typically 20 to 30% too narrow, by our tests."], "structure": {"cell": {"a": 5.605, "b": 6.443, "c": 5.193}, "sites": [["Mg", "4a", 0.0857, 0.1283, 0], ["Ga", "4a", 0.0879, 0.6137, 0.007], ["O", "4a", 0.0744, 0.131, 0.6138], ["N", "4a", 0.0921, 0.6186, 0.6375]], "relaxed_in": "r²SCAN", "starting_structure": "a calculated one from the Open Quantum Materials Database"}, "values": {"static_permittivity": 7.85, "electronic_permittivity": 4.03, "ionic_permittivity": 3.82, "refractive_index": 2.01, "principal_refractive_indices": [1.944, 2.02, 2.056], "birefringence": 0.111, "reflectance_below_the_gap": 0.112, "electronic_polarisability_Å3_per_formula_unit": 5.62, "static_permittivity_tensor": [[7.58, 0, 0], [0, 7.7, 0], [0, 0, 8.28]], "electronic_permittivity_tensor": [[4.08, 0, 0], [0, 3.78, 0], [0, 0, 4.23]], "born_charges_e": [{"site": "Mg", "mean": 1.97, "tensor": [[1.85, -0.1, 0.06], [0.1, 2.17, -0.06], [-0.03, 0.07, 1.88]]}, {"site": "Ga", "mean": 2.53, "tensor": [[2.65, 0.24, -0.09], [-0.12, 2.15, 0.06], [0.06, -0.17, 2.79]]}, {"site": "O", "mean": -2.13, "tensor": [[-1.97, 0.26, -0.1], [0.25, -2.5, 0.16], [-0.07, 0.1, -1.92]]}, {"site": "N", "mean": -2.37, "tensor": [[-2.53, -0.27, 0.07], [-0.15, -1.83, -0.13], [0.07, -0.06, -2.74]]}], "infrared_active_frequencies_cm-1": [139, 152, 195, 198, 208, 208, 260, 273, 282, 296, 308, 325, 348, 394, 417, 460, 465, 478, 488, 493, 496, 508, 516, 523, 581, 583, 603, 612, 613, 650, 652, 703, 707], "permittivity_that_each_adds": [0.0, 0.0, 0.0, 0.0, 0.0, 0.01, 0.02, 0.01, 0.0, 0.01, 0.01, 0.01, 0.0, 0.02, 0.0, 0.76, 0.4, 0.17, 0.25, 0.51, 0.02, 0.29, 0.01, 0.32, 0.06, 0.44, 0.38, 0.11, 0.02, 0.0, 0.01, 0.0, 0.0], "other_optical_frequencies_cm-1": [149, 201, 212, 294, 343, 362, 460, 485, 511, 576, 660, 681], "highest_polar_longitudinal_frequency_cm-1": 748}, "ground_state": {"method": "r²SCAN", "program": "dft", "energy_above_hull_meV_per_atom": 131, "magnetic_order": "none"}, "notes_on_the_results": {"notes": ["Of the 3.82 that the ions add to the mean permittivity, 0.76 comes from the vibration at 460 cm⁻¹ (kinetic energy 64% O and 33% Mg), 0.51 from that at 493 cm⁻¹ (71% O and 20% Mg) and 0.44 from that at 583 cm⁻¹ (73% N). The polar vibrations' mean frequency, weighted by what each adds and taken over inverse squares, is 506 cm⁻¹. That leaves out those under 460 cm⁻¹, which together add only 0.08.", "The lowest optical vibration's kinetic energy is 61% Ga, 20% Mg and 11% O, and the highest one's 97% N."]}, "run_times": {"this_property": ["r²SCAN DFPT Γ-point phonons, permittivity and Born charges with their ground state (16 atoms, 96 k-points, further k-points of its own for the field's response): 57 s on 16 vCPUs (AMD EPYC)."]}}